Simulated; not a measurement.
{"formula": "SrBiPuO6", "space_group": "P-31c", "property": "magnetic ground state among collinear orders", "method": {"name": "r²SCAN", "program": "dft", "known_error": "On compounds of Ce, Yb and the actinides in our tests, it told rightly whether a magnet has a net moment or is an antiferromagnet in 29 of 41, and gave moments to 30 of 43 that have no magnetic order."}, "notes": ["The moments are spins alone, and a site's is that within a sphere whose radius is about 0.4 of its atom's shortest bond.", "The values with spin–orbit coupling rest on a further run, with no atom moved and the spins started along c. All the others leave it out. A small change in an actinide's spin doesn't show that the coupling matters little.", "A partly filled 5f shell has several states in r²SCAN, and a calculation can end in one that is up to 0.1 eV per atom above the lowest, with another gap and another ranking of the magnetic orders.", "The moments on plutonium are the spins alone, without the orbital moment, which opposes the spin and is usually as large or larger. The real moments on plutonium, and their order, may be quite different, or they may vanish.", "r²SCAN puts the filled 5f levels of plutonium too high and the empty ones too low, so the real gap may be much wider than r²SCAN's, as it was by 1.5 to 2 eV in our tests of three dioxides.", "With spin–orbit coupling a gap in r²SCAN is usually too narrow, so it needn't be nearer the real one than the gap without."], "caution": "Some of these results are doubtful; see the notes after them.", "values": {"magnetic_order": "antiferromagnetic", "kind_of_order_is_decided_in_this_method": false, "net_moment_μB_per_formula_unit": 0.0, "site_moments_μB": {"Pu": [1.19, -1.19], "O": [0.06, -0.06]}, "with_spin_orbit": {"sizes_of_spin_moments_μB": {"Pu": 1.08}}, "without_it_on_the_same_k_points": {"sizes_of_spin_moments_μB": {"Pu": 1.19}}, "list_of_orders": [{"order": "the ground state's order (spins opposed in 2/3 of the Pu–Pu pairs at 5.86 Å and 1/3 at 6.03 Å)", "energy_meV_per_magnetic_atom": -0.3}, {"order": "spins opposed in 2/3 of the Pu–Pu pairs at 5.86 Å and half at 6.03 Å", "energy_meV_per_magnetic_atom": -0.2}, {"order": "spins opposed in 2/3 of the Pu–Pu pairs at 5.86 Å and 2/3 at 6.03 Å", "energy_meV_per_magnetic_atom": -0.1}, {"order": "parallel spins", "energy_meV_per_magnetic_atom": 0}]}, "structure": {"cell": {"a": 5.865, "c": 9.989}, "sites": [["Sr", "2b", 0, 0, 0], ["Bi", "2c", "1/3", "2/3", 0.25], ["Pu", "2d", "2/3", "1/3", 0.25], ["O", "12i", 0.0419, 0.3843, 0.6401]], "relaxed_in": "r²SCAN", "starting_structure": "a calculated one from the Alexandria database"}, "ground_state": {"method": "r²SCAN", "program": "dft", "energy_above_hull_meV_per_atom": 88}, "notes_on_the_results": {"notes": ["By their coarse meshes of k-points, the list's energies can be several meV off.", "The lowest orders that were compared lie within 1 meV per magnetic atom of each other, so in this method the crystal would order only below about 10 K, if at all, unless other pairs of spins couple more strongly.", "The magnetic order is undecided, since the lowest states are too close to rank with confidence. One of them has a net moment of 1.0 μB per formula unit, and the values are for another. Spins are opposed in 2/3 of the Pu–Pu pairs at 5.86 Å and in 1/3 at 6.03 Å. The spins form (100) layers 1.7 to 3.4 Å apart, two up and two down.", "This is the lowest state found from seven collinear starts. The list's distances and energies, per Pu, are from rougher runs with fewer k-points, on the structure relaxed from parallel spins. With the full k-points, and relaxed only where that promised a gain, this state lies 0.3 meV per Pu below parallel spins. Relaxing this order promised next to no gain, so its structure is the one to which the parallel start relaxed. The list leaves out further states, from 0.0 up.", "The ground state's band edges weren't searched for again with spin–orbit coupling, so its gap with that may be too wide."]}}